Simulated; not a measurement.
{"formula": "RbAc2US6", "space_group": "R3", "property": "effective masses", "method": {"name": "r²SCAN+rVV10 without spin–orbit coupling or phonons, as the bare bands' conductivity masses, averaged over each edge's carriers at 300 K", "program": "The DFT code and BoltzTraP2 26.3.1"}, "notes": ["A carrier's mass is the harmonic mean over directions.", "The distance to the next band is the least at one k-point, among the states within 0.1 eV of the edge.", "A density-of-states mass is that of one band with both spins which would hold as many carriers.", "The moments are held in their order, which a real crystal may have lost at 300 K. Another order, even of nearly the same energy, can halve or double a heavy mass.", "Values are capped at 50 mₑ. A heavier mass is only rough, and the interpolation's noise can make it far too light.", "In reality an actinide's 5f bands are much changed by spin–orbit coupling and by correlation, which are left out, so the figures for any edge that is made of them are only a rough guide.", "Coordinates of k are in the reciprocal axes of the conventional cell.", "The remaining notes are on the crystal's structure and ground state.", "A partly filled 5f shell has several states in r²SCAN, and a calculation can end in one that is up to 0.1 eV per atom above the lowest, with another gap and another ranking of the magnetic orders.", "The ground state's moments on uranium are the spins alone, without the orbital moments that spin–orbit coupling brings. The real moments on uranium, and their order, may be quite different, or they may vanish.", "r²SCAN puts the filled 5f levels of uranium too high and the empty ones too low, so the real gap may be much wider than r²SCAN's.", "With spin–orbit coupling a gap in r²SCAN+rVV10 is usually too narrow, so it needn't be nearer the real one than the gap without.", "r²SCAN+rVV10 can choose the wrong magnetic order, or give one to a crystal that really has none."], "caution": "Some of these results are doubtful; see the notes after them.", "values": {"electron_mass_mₑ": 11, "electron_masses_by_direction_mₑ": {"in the ab plane": 14, "along c": 7.8}, "electron_density_of_states_mass_mₑ": 8.3, "effective_density_of_conduction_states_at_300_K_per_cm3": 6e+20, "conduction_bottom_at": "zone-boundary point k = (0, 0, 1.5)", "distance_to_the_next_conduction_band_of_its_spin_eV": 0.01, "distance_to_the_conduction_bottom_of_the_other_spin_eV": 0.48, "hole_mass_mₑ": "over 50", "hole_masses_by_direction_mₑ": {"in the ab plane": "over 50", "along c": "over 50"}, "hole_density_of_states_mass_mₑ": 24, "effective_density_of_valence_states_at_300_K_per_cm3": 3e+21, "valence_top_at": "zone-boundary point k = (0, 0, 1.5)", "distance_to_the_next_valence_band_of_its_spin_eV": 0.49, "distance_to_the_valence_top_of_the_other_spin_eV": 0.51}, "structure": {"cell": {"a": 7.475, "c": 19.377}, "sites": [["Rb", "3a", 0, 0, 0], ["Ac", "3a", 0, 0, 0.2148], ["Ac", "3a", 0, 0, 0.7345], ["U", "3a", 0, 0, 0.5301], ["S", "9b", 0.0434, 0.3507, 0.1258], ["S", "9b", 0.0893, 0.7075, 0.2843]], "relaxed_in": "r²SCAN+rVV10", "starting_structure": "a calculated one from the Alexandria database"}, "ground_state": {"method": "r²SCAN+rVV10", "program": "dft", "energy_above_hull_meV_per_atom": 115, "magnetic_order": "ferromagnetic", "kind_of_order_is_decided_in_this_method": false}, "notes_on_the_results": {"notes": ["Holes, whose edge lies at the zone-boundary point k = (0, 0, 1.5): 5400 mₑ in the ab plane and 6400 along c, with a harmonic mean of 5700. Their density-of-states mass, that of one band with both spins which would hold as many carriers as all their valleys do, is 24.4 mₑ. At the edge's own wavevector, the next band of its spin lies 0.49 eV lower. Among the states within 0.1 eV of the edge, that vertical distance is no smaller. The other spin's edge lies about 0.51 eV lower.", "The gap of these bands, 1.40 eV, is well under HSE06's, 2.65, so their edges may be other states than the real ones, or have other shapes.", "The remaining notes are on the crystal's structure and ground state.", "The magnetic order is undecided, since the lowest states are too close to rank with confidence. The spins lie 7.5 Å or more apart and hardly couple, so they would be paramagnetic at all but the lowest temperatures."], "on_the_method": {"known_error": "We have no test on magnets or on bands as narrow as its electrons' and holes', whose masses depend strongly on the functional, and whose real carriers often hop as small polarons."}}, "run_times": {"this_property": ["r²SCAN+rVV10 single point with band energies, 4 runs (10 atoms, 128 k-points, spin-polarised): from 75 s (bands at 40 k-points) to 3.4 min (bands at 320 k-points) on 16 vCPUs (Intel Xeon), summing to 9.7 min.", "BoltzTraP2, band interpolation and Boltzmann transport (10 atoms, 10 bands, 235 irreducible k-points): 4 s on 4 vCPUs (AMD EPYC).", "Together these used 2.6 vCPU-hours."]}}